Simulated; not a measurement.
{"formula": "SrPd2Ag3", "space_group": "P6/mmm", "property": "electric field gradients and quadrupole couplings", "method": {"name": "r²SCAN", "program": "our DFT code", "known_error": "In our tests on 74 crystals, 83 quadrupole couplings of various elements lay typically 10% from the measured ones, and within 25% four times in five, though small ones can be far off."}, "notes": ["The gradients are for atoms at rest. Vzz is the tensor's principal value of largest size. A coupling is the size of eQVzz/h, for the isotope's tabulated quadrupole moment Q (Stone, IAEA, INDC(NDS)-0833, 2021).", "The gradient at Pd is what is left of large parts that cancel. In our repeats of gradients over 0.3 × 10²¹ V/m² that passed our other checks, our DFT code's and VASP's sizes differed by over a quarter at 3 of 36 sites of Pd and 12 of 55 of Pt."], "caution": "Some of these results are doubtful; see the notes after them.", "values": {"sites": {"Sr": {"Vzz_1e21_V_per_m2": 7.24, "asymmetry": 0.0, "isotope": "87Sr", "quadrupole_coupling_size_MHz": 53.4, "highest_NQR_line_MHz": 8.9}, "Pd": {"Vzz_1e21_V_per_m2": -4.92, "asymmetry": 0.0, "Vzz_axis": "along c", "isotope": "105Pd", "quadrupole_coupling_size_MHz": 78.5, "highest_NQR_line_MHz": 23.6}, "Ag": {"Vzz_1e21_V_per_m2": 10.5, "asymmetry": 0.55}}}, "structure": {"cell": {"a": 5.553, "c": 4.535}, "sites": [["Sr", "1a", 0, 0, 0], ["Pd", "2c", "1/3", "2/3", 0], ["Ag", "3g", 0.5, 0, 0.5]], "relaxed_in": "r²SCAN", "starting_structure": "a calculated one from the Materials Project"}, "ground_state": {"method": "r²SCAN", "program": "our DFT code", "energy_above_hull_meV_per_atom": 8, "magnetic_order": "none"}, "notes_on_the_results": {"notes": ["By Löwdin's projections, Pd's d orbitals hold 9.55 electrons, and dxy + dx²−y² − (dxz + dyz)/2 − dz² is +0.06, with z along the axis of Vzz. These counts move charge from anions to cations, so they compare only between sites with like neighbours, and to about 0.03 electron. A positive imbalance makes Vzz more positive, but uneven p orbitals, which aren't counted, often outweigh it.", "At Sr and Ag, a coarser mesh of k-points may change the gradient by up to a quarter, or by 0.04 × 10²¹ V/m² where it is small.", "The remaining notes are on the crystal's structure and ground state.", "The crystal lies 8 meV per atom above another structure of this formula, one from our own calculations in space group Amm2."]}, "run_times": {"this_property": ["Our DFT code, r²SCAN single point with electric field gradients (6 atoms, 4,050 k-points): 16 s on 16 vCPUs (AMD EPYC).", "Our DFT code, r²SCAN single point with electric field gradients (6 atoms, 2,016 k-points): 20 s on 4 vCPUs (AMD EPYC).", "Our DFT code, r²SCAN single point (6 atoms, 891 k-points): 17 s on 4 vCPUs (AMD EPYC).", "Together these used 6.7 vCPU-minutes."]}}